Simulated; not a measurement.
{"molecule": "WCl5(NiPr2)", "what": "How pentachloro(diisopropylamido)tungsten ionises, takes up an electron and breaks into ions, in the gas", "formula": "C6H14Cl5NW", "ligands": {"NiPr2": "diisopropylamido"}, "about": "Each species is calculated as one molecule in vacuum, in its lowest form found. Molecules are chosen to fill series, and some have never been made.", "series": ["The ions of WCl5X, in the gas", "Ions by the loss of Cl from WCl5X, in the gas", "Ions by the loss of X from WCl5X, in the gas"], "method": {"program": "PySCF 2.15.1, with density fitting. Our own code converges most of its orbitals, by direct minimisation, moves the atoms, and does some of its sums in a faster order.", "structures": "Relaxed in ωB97X-D3(BJ) and def2-TZVP (def2-SVP on C and H past 12 atoms), with core potentials beyond Kr, and with diffuse s and p functions for an anion. Differences of its forces gave the harmonic vibrations. Hirshfeld's charges and spins rest on spherical, spin-restricted Hartree–Fock atoms in their ground configurations, with fractional fillings.", "search": "A neutral's shapes, conformers and spins were searched with the learned potential OrbMol-v2, and then with DFT. Each ion was relaxed in its likely spins, first in def2-SVP, from the neutral's structure, from forms that the potential proposed and, with up to 8 atoms, from stretched and bent ones. NiPr2⁺ also started with a hydrogen moved on to the radical's N, O or S. An ion is given in the lowest form that any start reached, even if its bonds changed. Other isomers weren't searched for, and may lie lower.", "energies": "Differences of single points on those structures, with all electrons and scalar relativity (X2C), in x2c-TZVPPall with diffuse s, p and d functions (on H, x2c-TZVPall with a diffuse s). Each electronic state is the lowest found in ωB97X-D3(BJ), and the other methods start from it. Open shells are unrestricted, and so is a singlet where that was found to lower it. The main method is ωB97M-V, whose VV10 term is added after convergence, and B2GP-PLYP is a double hybrid. Each species has the spin that is lowest in ωB97M-V, unless all three other functionals put another lower. PBE0, and r²SCAN more so, tend to spread a hole or an extra electron too widely, which makes such ions too stable. An anion counts only if it holds its electron, in ωB97M-V and at its own structure, since the energy of one that doesn't depends on the basis.", "shared_terms": "Every method's value includes the same spin–orbit shift, from two-component X2C with Boettger's screening, in a split-valence basis, with 30% exact and 70% non-collinear Slater exchange, whose spin part is scaled where a transition metal's spin would otherwise change. In tests that scaling itself lowered a state by up to 0.14 eV (2% of an ionisation energy), and which states had it isn't recorded. The shift can also miss much of a degenerate level's lowering, which matters most in small radicals of heavy metals. Adiabatic values and thresholds are for 0 K, with the same unscaled zero-point energies. Vertical ones have none. An affinity is positive where the anion lies below the neutral.", "neutrals_whose_search_was_refined_in_PBE0-D3(BJ)_in_dft": ["WCl5(NiPr2)", "WCl5", "NiPr2"]}, "checks_against_measurements": ["On 24 measured vertical ionisation energies of transition metals' compounds (d⁰ and d¹⁰ halides and oxides, metallocenes and two carbonyls), ωB97M-V is off by a mean of 0.22 eV (2.3%), which passes the limit of 5% that was set beforehand, as do its trends. It had no case like this one, so this counts as unchecked.", "On 23 measured adiabatic ionisation energies of transition metals' compounds (small oxides, carbonyls, Cp compounds and three monofluorides), ωB97M-V is off by a mean of 0.22 eV (2.9%), which passes the limit of 5% that was set beforehand, as do its trends. It had no case like this one, so this counts as unchecked.", "On 36 measured adiabatic electron affinities of transition metals' compounds (mostly oxides and carbonyls, with only two halides), ωB97M-V is off by a mean of 0.20 eV (9.8%), which passes the limit of 12% that was set beforehand, as do its trends. It had no case like this one, so this counts as unchecked.", "On 14 measured vertical detachment energies (two thirds of them of metal halides' closed-shell anions), ωB97M-V is off by a mean of 0.13 eV (2.7%), but that is too few to judge. It gave no value for 1 more. Its mean signed error is -2.0%, and its largest is 0.22 eV. Its differences between related molecules are 17% off, and 5 of the 5 that are clearly not zero have the right sign. The other methods' mean errors are PBE0-D3(BJ) 11.1% on 14, r²SCAN-D4 15.0% on 14, B2GP-PLYP-D3(BJ) 5.4% on 14, CCSD(T) 1.2% on 14.", "On 16 measured thresholds of dissociative ionisation (of halomethanes, three hydrides and three carbonyls), ωB97M-V is off by a mean of 0.25 eV (2.1%), which passes the limit of 3% that was set beforehand, as do its trends. It had no case like this one, so this counts as unchecked.", "Vertical affinities and the other thresholds have no check of their own."], "check_of_the_search": "120 of these molecules, of up to 25 atoms, were drawn at random and calculated again from other starts, with twice the search. Of 63 main-group ones, 59 kept their ionisation energies and adiabatic affinity within 0.05 eV (about 0.5% of an ionisation energy), and in 1 a value changed by over 0.2 eV or only one search found the ion. Of 57 with a transition metal, 54 kept their ionisation energies and adiabatic affinity within 0.05 eV (about 0.5% of an ionisation energy), and in none a value changed by over 0.2 eV or only one search found the ion.", "check_in_a_second_code": "Psi4 1.11 repeated ωB97M-V's single points for 56 small molecules drawn at random, from its own first guess and with no search for the electronic state. Of 99 adiabatic ionisation energies and affinities, 88 agree within 0.02 eV (about 0.2% of an ionisation energy, or 1% of an affinity), and 9 differ by over 0.1 eV. In 8 of those Psi4's total energies are the higher, as they would be if it stopped in a higher state. The median difference is 0.3 meV. ", "doubts": ["Some of these results are doubtful; see the notes after them."], "ionisation": {"vertical_ionisation_energy": {"eV": {"ωB97M-V": 9.43, "PBE0-D3(BJ)": 9.16, "r²SCAN-D4": 8.98, "B2GP-PLYP-D3(BJ)": 9.45}, "agreement": "They agree on its sign, and span 0.47 eV (5% of ωB97M-V's).", "of_which_eV": {"spin–orbit": 0.0}}, "adiabatic_ionisation_energy": {"eV": {"ωB97M-V": 8.53, "PBE0-D3(BJ)": 8.36, "r²SCAN-D4": 8.27, "B2GP-PLYP-D3(BJ)": 8.63}, "agreement": "They agree on its sign, and span 0.36 eV (4% of ωB97M-V's).", "of_which_eV": {"zero-point": -0.01, "spin–orbit": 0.03}}, "the_ion's_relaxation_from_the_neutral's_structure_in_ωB97M-V_eV": -0.92, "the_orbital_that_is_emptied_in_ωB97M-V": {"percent_on": {"N 2p": 46, "Cl 3p": 26, "W 5d": 13, "C 2p": 12}, "rms_radius_Å": 2.1, "without_that_electron_it_is_a": "doublet"}}, "attachment": {"vertical_electron_affinity": {"eV": {"ωB97M-V": 3.7, "PBE0-D3(BJ)": 3.37, "r²SCAN-D4": 3.11, "B2GP-PLYP-D3(BJ)": 3.16}, "agreement": "They agree on its sign, and span 0.59 eV (16% of ωB97M-V's).", "of_which_eV": {"spin–orbit": 0.12}}, "adiabatic_electron_affinity": {"eV": {"ωB97M-V": 3.93, "PBE0-D3(BJ)": 3.57, "r²SCAN-D4": 3.36, "B2GP-PLYP-D3(BJ)": 3.36}, "agreement": "They agree on its sign, and span 0.57 eV (15% of ωB97M-V's).", "of_which_eV": {"zero-point": 0.03, "spin–orbit": 0.11}}, "anion's_vertical_detachment_energy": {"eV": {"ωB97M-V": 4.07, "PBE0-D3(BJ)": 3.7, "r²SCAN-D4": 3.42, "B2GP-PLYP-D3(BJ)": 3.43}, "agreement": "They agree on its sign, and span 0.65 eV (16% of ωB97M-V's).", "of_which_eV": {"spin–orbit": 0.12}}, "the_ion's_relaxation_from_the_neutral's_structure_in_ωB97M-V_eV": -0.2, "the_extra_electron's_orbital_in_the_relaxed_anion_in_ωB97M-V": {"percent_on": {"W 5d": 68, "Cl 3p": 26}, "rms_radius_Å": 1.7, "without_that_electron_it_is_a": "singlet"}}, "breaking": {"a_threshold_is": "The least energy that an electron has to bring, for two parts at rest in their lowest forms. An ion can appear later than that, since no barrier or rate of breaking is calculated, and attachment happens only at the molecule's resonances, which aren't calculated either. A negative threshold means that the step gives out energy. To break a bond into neutrals or an ion pair, an electron usually has to excite the molecule first, which can take several eV more than the energy given. Only the breaks that are listed were calculated, and another, such as one within a ligand or the loss of H2 or HX, may need less.", "breaks": [{"parts": [{"species": "WCl4(NiPr2)", "name": "tetrachloro(diisopropylamido)tungsten", "spins": {"WCl4(NiPr2)": "doublet", "WCl4(NiPr2)⁺": "singlet", "WCl4(NiPr2)⁻": "triplet"}, "in_ωB97M-V_eV": {"adiabatic ionisation energy": 7.71, "adiabatic electron affinity": 2.85}}, {"species": "Cl", "name": "chlorine atom", "spins": {"Cl": "doublet", "Cl⁺": "triplet", "Cl⁻": "singlet"}, "in_ωB97M-V_eV": {"adiabatic ionisation energy": 12.99, "adiabatic electron affinity": 3.59}}], "thresholds": [{"bond dissociation energy at 0 K": "WCl5(NiPr2) → WCl4(NiPr2) + Cl", "eV": {"ωB97M-V": 1.64, "PBE0-D3(BJ)": 1.89, "r²SCAN-D4": 2.21, "B2GP-PLYP-D3(BJ)": 2.12}, "agreement": "They agree on its sign, and span 0.57 eV (35% of ωB97M-V's).", "of_which_eV": {"zero-point": -0.09, "spin–orbit": -0.08}}, {"dissociative ionisation": "e⁻ + WCl5(NiPr2) → WCl4(NiPr2)⁺ + Cl + 2 e⁻", "eV": {"ωB97M-V": 9.34, "PBE0-D3(BJ)": 9.32, "r²SCAN-D4": 9.42, "B2GP-PLYP-D3(BJ)": 9.38}, "agreement": "They agree on its sign, and span 0.10 eV (1% of ωB97M-V's).", "of_which_eV": {"zero-point": -0.07, "spin–orbit": -0.06}, "dissociation_energy_of_WCl5(NiPr2)⁺_into_these_in_ωB97M-V_eV": 0.82}, {"dissociative ionisation": "e⁻ + WCl5(NiPr2) → WCl4(NiPr2) + Cl⁺ + 2 e⁻", "eV": {"ωB97M-V": 14.62, "PBE0-D3(BJ)": 14.87, "r²SCAN-D4": 15.24, "B2GP-PLYP-D3(BJ)": 15.01}, "agreement": "They agree on its sign, and span 0.62 eV (4% of ωB97M-V's).", "of_which_eV": {"zero-point": -0.09, "spin–orbit": -0.06}, "dissociation_energy_of_WCl5(NiPr2)⁺_into_these_in_ωB97M-V_eV": 6.1}, {"dissociative attachment": "e⁻ + WCl5(NiPr2) → WCl4(NiPr2)⁻ + Cl", "eV": {"ωB97M-V": -1.21, "PBE0-D3(BJ)": -0.71, "r²SCAN-D4": -0.28, "B2GP-PLYP-D3(BJ)": -0.41}, "agreement": "They agree on its sign, and span 0.93 eV (77% of ωB97M-V's).", "of_which_eV": {"zero-point": -0.1, "spin–orbit": -0.08}, "dissociation_energy_of_WCl5(NiPr2)⁻_into_these_in_ωB97M-V_eV": 2.72}, {"dissociative attachment": "e⁻ + WCl5(NiPr2) → WCl4(NiPr2) + Cl⁻", "eV": {"ωB97M-V": -1.95, "PBE0-D3(BJ)": -1.63, "r²SCAN-D4": -1.36, "B2GP-PLYP-D3(BJ)": -1.39}, "agreement": "They agree on its sign, and span 0.59 eV (30% of ωB97M-V's).", "of_which_eV": {"zero-point": -0.09, "spin–orbit": -0.04}, "dissociation_energy_of_WCl5(NiPr2)⁻_into_these_in_ωB97M-V_eV": 1.98}, {"ion pair": "e⁻ + WCl5(NiPr2) → WCl4(NiPr2)⁺ + Cl⁻ + e⁻", "eV": {"ωB97M-V": 5.76, "PBE0-D3(BJ)": 5.8, "r²SCAN-D4": 5.85, "B2GP-PLYP-D3(BJ)": 5.88}, "agreement": "They agree on its sign, and span 0.12 eV (2% of ωB97M-V's).", "of_which_eV": {"zero-point": -0.07, "spin–orbit": -0.02}}]}, {"parts": [{"species": "WCl5", "name": "tungsten pentachloride", "spins": {"WCl5": "doublet", "WCl5⁺": "singlet", "WCl5⁻": "triplet"}, "in_ωB97M-V_eV": {"adiabatic ionisation energy": 8.82, "adiabatic electron affinity": 3.58}}, {"species": "NiPr2", "name": "diisopropylaminyl radical", "spins": {"NiPr2": "doublet", "NiPr2⁺": "singlet", "NiPr2⁻": "singlet"}, "in_ωB97M-V_eV": {"adiabatic ionisation energy, to NiPr2⁺ (rearranged)": 4.59, "adiabatic electron affinity": 0.74}, "notes": ["NiPr2⁺ has 1 stretched or broken C–H bond (1.97 Å) and 1 new N–H contact at a bonding distance (1.02 Å).", "In the search's def2-SVP, the lowest form with the neutral's bonds is a triplet 3.8 eV higher, which may not be a minimum."]}], "thresholds": [{"bond dissociation energy at 0 K": "WCl5(NiPr2) → WCl5 + NiPr2", "eV": {"ωB97M-V": 1.69, "PBE0-D3(BJ)": 1.83, "r²SCAN-D4": 1.91, "B2GP-PLYP-D3(BJ)": 2.37}, "agreement": "They agree on its sign, and span 0.68 eV (40% of ωB97M-V's).", "of_which_eV": {"zero-point": -0.17, "spin–orbit": -0.08}}, {"dissociative ionisation": "e⁻ + WCl5(NiPr2) → WCl5⁺ + NiPr2 + 2 e⁻", "eV": {"ωB97M-V": 10.51, "PBE0-D3(BJ)": 10.38, "r²SCAN-D4": 10.25, "B2GP-PLYP-D3(BJ)": 10.77}, "agreement": "They agree on its sign, and span 0.52 eV (5% of ωB97M-V's).", "of_which_eV": {"zero-point": -0.14, "spin–orbit": 0.03}, "dissociation_energy_of_WCl5(NiPr2)⁺_into_these_in_ωB97M-V_eV": 1.98}, {"dissociative ionisation": "e⁻ + WCl5(NiPr2) → WCl5 + NiPr2⁺ (rearranged) + 2 e⁻", "eV": {"ωB97M-V": 6.28, "PBE0-D3(BJ)": 6.48, "r²SCAN-D4": 6.66, "B2GP-PLYP-D3(BJ)": 6.95}, "agreement": "They agree on its sign, and span 0.67 eV (11% of ωB97M-V's).", "of_which_eV": {"zero-point": -0.08, "spin–orbit": -0.08}, "dissociation_energy_of_WCl5(NiPr2)⁺_into_these_in_ωB97M-V_eV": -2.25}, {"dissociative attachment": "e⁻ + WCl5(NiPr2) → WCl5⁻ + NiPr2", "eV": {"ωB97M-V": -1.89, "PBE0-D3(BJ)": -1.47, "r²SCAN-D4": -1.21, "B2GP-PLYP-D3(BJ)": -0.9}, "agreement": "They agree on its sign, and span 0.99 eV (52% of ωB97M-V's).", "of_which_eV": {"zero-point": -0.18, "spin–orbit": -0.02}, "dissociation_energy_of_WCl5(NiPr2)⁻_into_these_in_ωB97M-V_eV": 2.04}, {"dissociative attachment": "e⁻ + WCl5(NiPr2) → WCl5 + NiPr2⁻", "eV": {"ωB97M-V": 0.95, "PBE0-D3(BJ)": 1.2, "r²SCAN-D4": 1.26, "B2GP-PLYP-D3(BJ)": 1.63}, "agreement": "They agree on its sign, and span 0.68 eV (72% of ωB97M-V's).", "of_which_eV": {"zero-point": -0.27, "spin–orbit": -0.08}, "dissociation_energy_of_WCl5(NiPr2)⁻_into_these_in_ωB97M-V_eV": 4.88}, {"ion pair": "e⁻ + WCl5(NiPr2) → WCl5⁻ + NiPr2⁺ (rearranged) + e⁻", "eV": {"ωB97M-V": 2.7, "PBE0-D3(BJ)": 3.18, "r²SCAN-D4": 3.54, "B2GP-PLYP-D3(BJ)": 3.68}, "agreement": "They agree on its sign, and span 0.98 eV (36% of ωB97M-V's).", "of_which_eV": {"zero-point": -0.1, "spin–orbit": -0.02}}]}], "notes": ["In ωB97M-V the lowest dissociative ionisation here is e⁻ + WCl5(NiPr2) → WCl5 + NiPr2⁺ (rearranged) + 2 e⁻, at 6.28 eV. It's the lowest in the other methods too.", "Of the thresholds given, the lowest whose ion keeps its own bonds is e⁻ + WCl5(NiPr2) → WCl4(NiPr2)⁺ + Cl + 2 e⁻, at 9.34 eV.", "In ωB97M-V the form found of WCl5(NiPr2)⁺ lies 2.25 eV above WCl5 and NiPr2⁺ (rearranged), so it's at best metastable, and a loose complex of those would be lower.", "In ωB97M-V the lowest dissociative attachment here is e⁻ + WCl5(NiPr2) → WCl4(NiPr2) + Cl⁻, at -1.95 eV. It's the lowest in the other methods too."]}, "structures": [{"species": "WCl5(NiPr2)", "spin": "singlet", "in_ωB97X-D3(BJ)": {"parts": [{"part": "W", "count": 1, "Hirshfeld_charge_e": 0.58}, {"part": "Cl", "count": 1, "distances_Å": {"W–Cl": 2.334}, "Hirshfeld_charge_e": -0.2}, {"part": "Cl", "count": 2, "distances_Å": {"W–Cl": 2.297}, "Hirshfeld_charge_e": -0.11}, {"part": "Cl", "count": 2, "distances_Å": {"W–Cl": 2.305}, "Hirshfeld_charge_e": -0.14}, {"part": "NiPr2", "count": 1, "distances_Å": {"W–N": 1.919}, "Hirshfeld_charge_e": 0.11}], "angles_degrees": {"Cl–W–Cl": [87, 88, 89, 90, 175, 177], "Cl–W–N": [91, 92, 93, 180]}, "zero_point_energy_eV": 5.594, "atoms_Å": "W 0.000 0.000 0.000; Cl -2.146 0.333 -0.855; Cl -0.976 -1.126 1.748; Cl -0.216 1.975 1.169; Cl 0.111 -1.962 -1.206; Cl 0.789 1.157 -1.821; C 3.688 -1.843 0.161; C 2.903 -0.595 -0.234; C 3.810 0.614 -0.494; N 1.770 -0.275 0.690; C 2.024 -0.171 2.161; C 2.161 -1.543 2.832; C 3.164 0.776 2.526; H 4.330 -1.679 1.037; H 3.021 -2.695 0.352; H 4.343 -2.108 -0.684; H 2.418 -0.831 -1.185; H 4.579 0.737 0.278; H 4.321 0.463 -1.456; H 3.228 1.543 -0.569; H 1.114 0.283 2.563; H 1.913 -1.433 3.899; H 3.179 -1.946 2.766; H 1.460 -2.271 2.402; H 3.125 0.946 3.613; H 4.153 0.358 2.292; H 3.054 1.750 2.028"}}, {"species": "WCl5(NiPr2)⁺", "spin": "doublet", "⟨S²⟩_in_ωB97M-V": 0.76, "starts_relaxed": {"by the learned potential": 28, "by DFT": 3}, "in_ωB97X-D3(BJ)": {"parts": [{"part": "W", "count": 1, "Hirshfeld_charge_e": 0.62, "Hirshfeld_spin": -0.01}, {"part": "Cl", "count": 1, "distances_Å": {"W–Cl": 2.211}, "Hirshfeld_charge_e": 0.04, "Hirshfeld_spin": -0.01}, {"part": "Cl", "count": 4, "distances_Å": {"W–Cl": 2.253}, "Hirshfeld_charge_e": -0.01, "Hirshfeld_spin": 0.03}, {"part": "NiPr2", "count": 1, "distances_Å": {"W–N": 2.234}, "Hirshfeld_charge_e": 0.38, "Hirshfeld_spin": 0.93}], "angles_degrees": {"Cl–W–Cl": [89, 90, 92, 99, 162, 176], "Cl–W–N": [81, 88, 180]}, "zero_point_energy_eV": 5.584, "atoms_Å": "W 0.000 0.000 0.000; Cl -2.013 0.416 -0.813; Cl 0.590 2.100 0.566; Cl 0.964 0.305 -2.012; Cl -0.816 -0.328 2.073; Cl 0.044 -2.231 -0.310; C 3.837 -2.184 0.536; C 3.064 -1.006 -0.057; C 3.997 0.101 -0.594; N 2.035 -0.423 0.820; C 2.327 -0.116 2.230; C 2.200 -1.391 3.092; C 3.640 0.627 2.478; H 4.508 -1.895 1.354; H 3.161 -2.979 0.881; H 4.459 -2.601 -0.270; H 2.511 -1.398 -0.918; H 4.800 0.340 0.112; H 4.456 -0.270 -1.522; H 3.450 1.024 -0.833; H 1.523 0.559 2.544; H 2.012 -1.076 4.129; H 3.118 -1.990 3.078; H 1.361 -2.024 2.773; H 3.655 0.911 3.541; H 4.529 0.013 2.288; H 3.701 1.550 1.884"}}, {"species": "WCl5(NiPr2)⁻", "spin": "doublet", "⟨S²⟩_in_ωB97M-V": 0.76, "starts_relaxed": {"by the learned potential": 28, "by DFT": 3}, "in_ωB97X-D3(BJ)": {"parts": [{"part": "W", "count": 1, "Hirshfeld_charge_e": 0.48, "Hirshfeld_spin": 0.83}, {"part": "Cl", "count": 1, "distances_Å": {"W–Cl": 2.412}, "Hirshfeld_charge_e": -0.35, "Hirshfeld_spin": 0.06}, {"part": "Cl", "count": 4, "distances_Å": {"W–Cl": 2.354}, "Hirshfeld_charge_e": -0.23, "Hirshfeld_spin": 0.03}, {"part": "NiPr2", "count": 1, "distances_Å": {"W–N": 1.945}, "Hirshfeld_charge_e": -0.23, "Hirshfeld_spin": -0.01}], "angles_degrees": {"Cl–W–Cl": [87, 88, 89, 91, 175, 177], "Cl–W–N": [91, 92, 93, 180]}, "zero_point_energy_eV": 5.565, "atoms_Å": "W 0.000 0.000 0.000; Cl -2.226 0.357 -0.858; Cl -0.068 2.173 0.903; Cl 0.805 0.898 -2.019; Cl -1.008 -0.867 1.940; Cl -0.045 -2.154 -0.948; C 3.586 -2.035 0.312; C 2.861 -0.789 -0.200; C 3.850 0.298 -0.650; N 1.795 -0.287 0.692; C 2.092 -0.004 2.113; C 2.190 -1.267 2.984; C 3.279 0.933 2.341; H 4.272 -1.814 1.143; H 2.867 -2.803 0.633; H 4.187 -2.456 -0.511; H 2.330 -1.104 -1.104; H 4.645 0.483 0.086; H 4.332 -0.024 -1.588; H 3.321 1.238 -0.853; H 1.210 0.539 2.469; H 1.997 -0.991 4.034; H 3.181 -1.739 2.940; H 1.427 -1.999 2.687; H 3.274 1.256 3.395; H 4.246 0.443 2.151; H 3.198 1.829 1.710"}}], "notes_on_the_results": {"doubts": ["ωB97M-V lies 0.50 eV outside the other functionals' range for e⁻ + WCl5(NiPr2) → WCl4(NiPr2)⁻ + Cl (and over 0.3 eV for the vertical electron affinity, the adiabatic electron affinity, the anion's vertical detachment energy and 3 more thresholds), so the main value is unsure. In smaller compounds of transition metals where it did so, CCSD(T) usually lay towards the others."]}, "run_times": ["ωB97X-D3(BJ) relaxations of a neutral species, with its vibrations, and its single points in four functionals and with spin–orbit coupling, and its ions at that structure, its Hartree–Fock orbitals and its dipole in small fields, in PySCF, 2 runs (26 to 27 atoms): 5,623 to 7,041 s each on 16 vCPUs (AMD EPYC).", "search over the ions' shapes, conformers and spins, with the learned potential OrbMol-v2, 4 runs (6 to 27 atoms): 30 to 337 s each on 4 vCPUs (AMD EPYC).", "ωB97X-D3(BJ) relaxations of a cation, with its vibrations, and its single points in four functionals and with spin–orbit coupling, in PySCF, 2 runs (26 to 27 atoms): 3,074 to 5,416 s each on 16 vCPUs (Intel Xeon).", "ωB97X-D3(BJ) relaxations of an anion, with its vibrations, and its single points in four functionals and with spin–orbit coupling, in PySCF, 2 runs (26 to 27 atoms): 8,882 to 10,756 s each on 16 vCPUs (AMD EPYC, Intel Xeon).", "search over shapes, conformers and spins, with the learned potential OrbMol-v2 (26 atoms): 155 s on 4 vCPUs (AMD EPYC).", "ωB97X-D3(BJ) relaxations of a neutral species, with its vibrations, and its single points in four functionals and with spin–orbit coupling, and its ions at that structure, its Hartree–Fock orbitals and its dipole in small fields, in PySCF (1 atoms): 20 s on 4 vCPUs (AMD EPYC).", "ωB97X-D3(BJ) relaxations of a cation, with its vibrations, and its single points in four functionals and with spin–orbit coupling, in PySCF (1 atoms): 14 s on 4 vCPUs (AMD EPYC).", "ωB97X-D3(BJ) relaxations of an anion, with its vibrations, and its single points in four functionals and with spin–orbit coupling, in PySCF (1 atoms): 13 s on 4 vCPUs (AMD EPYC).", "ωB97X-D3(BJ) relaxations of a neutral species, with its vibrations, and its single points in four functionals and with spin–orbit coupling, and its ions at that structure, its Hartree–Fock orbitals and its dipole in small fields, in PySCF, 2 runs (6 to 21 atoms): 1,342 to 1,777 s each on 8 vCPUs (AMD EPYC).", "ωB97X-D3(BJ) relaxations of a cation, with its vibrations, and its single points in four functionals and with spin–orbit coupling, in PySCF, 2 runs (6 to 21 atoms): 975 to 1,019 s each on 8 vCPUs (AMD EPYC, Intel Xeon).", "ωB97X-D3(BJ) relaxations of an anion, with its vibrations, and its single points in four functionals and with spin–orbit coupling, in PySCF, 2 runs (6 to 21 atoms): 511 to 2,728 s each on 8 vCPUs (AMD EPYC)."]}